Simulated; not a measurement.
{"formula": "Ca2Cu3AgSn4", "space_group": "P-4m2", "property": "plasma frequency and Fermi velocity", "method": {"name": "r²SCAN", "program": "The DFT code and BoltzTraP2 26.3.1", "known_error": "In our tests on 28 metals, its plasma frequencies missed the measured ones by 13% in the median and were mostly too high, most of all in the magnets Fe and FeSn, at 1.7 and 2.6 times the measured."}, "notes": ["BoltzTraP2 interpolated the bands from 594 irreducible k-points. The sums over the Fermi surface are at 300 K, without spin–orbit coupling. The plasma frequency is Drude's, unscreened. All electrons are taken to have one mean free path λ, which isn't calculated. Correlations that make electrons heavier are left out.", "The remaining notes are on the crystal's structure and ground state.", "r²SCAN puts grey tin, the reference for Sn, about 0.1 eV per atom too far below white tin, the metal (against the real difference in Mehl et al., arXiv:2010.07168). So a metal's formation energy can be about 0.1 eV too high for each Sn atom, as our fit to measured intermetallics also finds, with a wide scatter. That changes its energy above the hull only where elemental Sn is a competing phase."], "values": {"plasma_frequency_eV": 5.64, "rms_fermi_velocity_1e5_m_per_s": 8.66, "resistivity_times_mean_free_path_1e-16_ohm_m2": 13.8, "lowest_plasma_frequency_eV": 5.24, "highest_plasma_frequency_eV": 5.82, "resistivity_times_mean_free_path_along_best_axis_1e-16_ohm_m2": 12.7, "resistivity_times_mean_free_path_along_worst_axis_1e-16_ohm_m2": 16.7}, "structure": {"cell": {"a": 4.457, "c": 10.974}, "sites": [["Ca", "2g", 0, 0.5, 0.2424], ["Cu", "1a", 0, 0, 0], ["Cu", "2g", 0, 0.5, 0.6326], ["Ag", "1b", 0.5, 0.5, 0], ["Sn", "1c", 0.5, 0.5, 0.5], ["Sn", "1d", 0, 0, 0.5], ["Sn", "2g", 0, 0.5, 0.8622]], "relaxed_in": "r²SCAN", "starting_structure": "a calculated one from the Alexandria database"}, "ground_state": {"method": "r²SCAN", "program": "dft", "energy_above_hull_meV_per_atom": 42, "magnetic_order": "none"}, "notes_on_the_results": {"notes": ["The plasma frequency is 5.82 eV in the ab plane and 5.24 along c, with a root mean square of 5.64. On their own k-mesh, these sums have 0.35 states per eV and atom at the Fermi level.", "The resistivity times λ is 12.7 × 10⁻¹⁶ Ω m² in the ab plane and 16.7 along c, with a harmonic mean of 13.8."]}, "run_times": {"this_property": ["r²SCAN single point with band energies (10 atoms, 196 k-points, bands at 50 k-points): 26 s on 4 vCPUs (AMD EPYC).", "r²SCAN single point with band energies, 6 runs (10 atoms, 196 k-points): from 17 s (bands at 105 k-points) to 39 s (bands at 320 k-points) on 16 vCPUs (AMD EPYC), summing to 3.0 min.", "BoltzTraP2, band interpolation and Boltzmann transport, 4 runs (10 atoms): from 7 s (6 bands, 50 irreducible k-points) to 11 s (6 bands, 594 irreducible k-points) on 4 vCPUs (AMD EPYC), summing to 33 s.", "Together these used 52 vCPU-minutes."]}}